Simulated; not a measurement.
{"formula": "MoCoP", "space_group": "P2_1/m", "property": "magnetic ground state among collinear orders", "method": {"name": "r²SCAN", "program": "dft", "known_error": "On metals of V to Ni other than oxides and halides in our tests, it told rightly whether a magnet has a net moment or is an antiferromagnet in 82 of 96, made strong magnets' net moments 14% too large on average, and gave moments to 13 of 22 that have no magnetic order. Its competing phases and elements may have used any of our builds. Put on one zero, their energies agreed within 0.13 meV per atom in nine of ten, but about one magnetic run in fifty ended in another state."}, "notes": ["The moments are spins alone, and a site's is that within a sphere whose radius is about 0.4 of its atom's shortest bond.", "A label such as Mo1 counts that element's sites, in the structure's order.", "The polarisation is averaged over about 0.1 eV.", "Moments that are too large can reverse the polarisation's sign, as they do in iron.", "r²SCAN puts the magnetic metals Cr, Fe and Co too low in energy beside many of their compounds, so one that has been made can seem unstable, most of all where that element is among its competing phases.", "In our tests r²SCAN made most magnetic metals' net moments too large, a few by over half. A weak moment can be several times too large, and even a large one may not be real."], "caution": "Some of these results are doubtful; see the notes after them.", "values": {"magnetic_order": "ferromagnetic", "kind_of_order_is_decided_in_this_method": false, "net_moment_μB_per_formula_unit": 0.09, "magnetisation_T": 0.028, "site_moments_μB": {"Mo1": 0.04, "Mo2": -0.06, "Co1": -0.04, "Co2": 0.41}, "spin_polarisation_at_fermi_level_percent": 25, "list_of_orders": [{"order": "parallel spins", "energy_meV_per_magnetic_atom": 0}, {"order": "spins opposed in none of the Co2–Co2 pairs at 2.61 Å, none at 4.66 Å and all at 9.43 Å", "energy_meV_per_magnetic_atom": 2.4}, {"order": "spins opposed in none of the Co2–Co2 pairs at 2.61 Å, all at 4.66 Å and all at 9.43 Å (0.2 μB on Co)", "energy_meV_per_magnetic_atom": 4.0}, {"order": "spins opposed in none of the Co2–Co2 pairs at 2.61 Å, all at 4.66 Å and none at 9.43 Å (0.2 μB on Co)", "energy_meV_per_magnetic_atom": 4.1}]}, "structure": {"cell": {"a": 5.8, "b": 3.732, "c": 9.95, "beta": 90.21}, "sites": [["Mo", "2e", 0.0292, 0.25, 0.2151], ["Mo", "2e", 0.5348, 0.25, 0.1178], ["Mo", "2e", 0.6453, 0.25, 0.4155], ["Co", "2e", 0.0162, 0.25, 0.5862], ["Co", "2e", 0.1387, 0.25, 0.9578], ["Co", "2e", 0.6402, 0.25, 0.7095], ["P", "2e", 0.2398, 0.25, 0.4132], ["P", "2e", 0.2717, 0.25, 0.7489], ["P", "2e", 0.7635, 0.25, 0.9201]], "relaxed_in": "r²SCAN", "starting_structure": "a calculated one from the Alexandria database"}, "ground_state": {"method": "r²SCAN", "program": "dft", "energy_above_hull_meV_per_atom": 13}, "notes_on_the_results": {"notes": ["By their coarse meshes of k-points, the list's energies can be several meV off.", "The crystal lies 13 meV per atom above another structure of this formula, one from the Materials Project in space group Pnma.", "The magnetic order is undecided, since the lowest states are too close to rank with confidence. The values are for one of them. DFT often gives a metal weak moments that the real one lacks, so this one's may not be real.", "This is the lowest state found from 11 collinear starts. The list's distances and energies, per magnetic atom, are from rougher runs with fewer k-points, on the structure relaxed from parallel spins. With the full k-points, and relaxed only where that promised a gain, the best other state lies 1.2 meV per magnetic atom higher. The list leaves out further states, from +5.7 up. The atoms that count as magnetic here are 1/3 of the Co."]}}